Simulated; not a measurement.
{"formula": "Cs2AgBiCl6", "space_group": "Fm-3m", "property": "relaxed structure and ground state", "method": {"name": "rVV10", "program": "VASP 6.6.1", "in_general": "The crystal is relaxed with density functional theory in VASP, a plane-wave PAW code, using rVV10, a nonlocal van der Waals functional, with spin. DFT starts from a learned potential's guess (PET-MAD or PET-OMat) where that lies near the starting structure, and from the starting structure too where the guess goes far. A few collinear magnetic orders are tried wherever a moment survives, and the relaxation keeps the starting symmetry unless such an order lowers it. All this is at 0 K, for perfectly ordered crystals, without zero-point energy, spin–orbit coupling or a Hubbard U. VASP gives the energies, forces and stresses, and our own optimiser moves the atoms and the cell, with the stress corrected for the finite cutoff.", "caveats": ["Spin–orbit coupling, which is left out, may narrow or close this gap. In our tests on 266 insulators with bismuth, pooled over methods from PBE and r²SCAN to hybrids and G₀W₀, it took 0.45 eV off the gap in the median, and up to 1.7."]}, "structure": {"cell": {"a": 10.818}, "sites": [["Cs", "8c", 0.25, 0.25, 0.25], ["Ag", "4a", 0, 0, 0], ["Bi", "4b", 0.5, 0.5, 0.5], ["Cl", "24e", 0.248, 0, 0]], "relaxed_in": "rVV10", "starting_structure": "a measured one from the Crystallography Open Database", "before_relaxation": {"space_group": "Fm-3m", "cell": {"a": 10.793}, "sites": [["Cs", "8c", 0.25, 0.25, 0.25], ["Ag", "4a", 0, 0, 0], ["Bi", "4b", 0.5, 0.5, 0.5], ["Cl", "24e", 0.2522, 0, 0]]}}, "values": {"volume_Å3_per_atom": 31.65, "density_g_per_cm3": 4.17, "formation_energy_eV_per_atom": -1.545, "band_gap_eV": 1.7, "least_direct_gap_eV": 2.68, "magnetic_order": "none"}, "measured": ["Measured at an unlisted temperature: a = 10.793 Å (Gao et al., RSC Advances, 2024; COD 7249637). The relaxed volume is 0.7% larger. In the measured cell, the relaxed fractional coordinates put every atom within 0.05 Å of its measured place."], "notes_on_the_results": {"notes": ["Relaxed Cs₂AgBiCl₆: space group Fm-3m, 10 atoms in the primitive cell, 31.65 Å³ per atom, 4.17 g/cm³", "Neighbours: Cs has 12 Cl at 3.82 Å [CsCl₁₂ cuboctahedron]. Ag has 6 Cl at 2.68 Å [AgCl₆ octahedron]. Bi has 6 Cl at 2.73 Å [BiCl₆ octahedron]. Cl has 1 Ag at 2.68 Å, 1 Bi at 2.73 Å (Ag–Cl–Bi 180°) and 4 Cs at 3.82 Å.", "Formation energy: −1.545 eV per atom, from bcc Cs (space group Im-3m), fcc Ag (space group Fm-3m), rhombohedral Bi (space group R-3m) and Cl₂ molecules.", "Magnetism: no moments survive from a start with parallel spins.", "Band gap (rVV10): 1.70 eV, indirect, from X to L. The least direct gap is 2.68 eV, at a point near k = (0.75, 0.5, 0.25). Spin–orbit coupling, which is left out, may narrow or close this gap. In our tests on 266 insulators with bismuth, pooled over methods from PBE and r²SCAN to hybrids and G₀W₀, it took 0.45 eV off the gap in the median, and up to 1.7. Here k is in the reciprocal axes of the conventional cell."]}, "run_times": {"this_calculation": ["VASP, rVV10 single point, 2 runs (10 atoms): 38 s (16 k-points, spin-polarised, light settings) and 54 s (4×4×4 k-mesh) on 16 vCPUs.", "The learned potential PET-OMat, finite-difference Hessian to precondition DFT's relaxation (10 atoms): 9 s on 4 vCPUs (AMD EPYC).", "VASP, rVV10 relaxation (10 atoms, 16 k-points, 3 steps): 2.4 min on 16 vCPUs (AMD EPYC).", "VASP, rVV10 single point with band energies (10 atoms, 3×3×3 k-mesh, bands at 49 k-points): 2.3 min on 16 vCPUs (AMD EPYC).", "Together these used 1.7 vCPU-hours."]}}